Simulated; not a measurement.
{"material": "amorphous Ge₀.₈Si₀.₂O₂ on GaN", "family": "amorphous insulators on GaN and silicon carbide", "design": {"channel": "GaN", "host": "Ge", "guest": "Si", "share": 0.2, "nitrogen": 0}, "what": "one periodic stack of amorphous Ge₀.₈Si₀.₂O₂ and GaN(0001), with two interfaces", "formula": "Ga120Ge32H18N120O89Si8", "method": "Quenched from the melt with the learned potential PET-MAD, and partly relaxed in r²SCAN with the channel's inner planes held. The barriers use this stack's line-up, HSE06 edges for the channel, and dielectric-dependent PBE0 edges for the vibrating glass. The channel is two mirrored halves, whose backs are capped with hydrogen and face each other across a gap.", "check_against_measurements": {"summary": "Barriers for holes were compared with 18 photoemission values from three groups, mostly of simple oxides on GaN. A change of insulator within one group's values was 0.63 eV off, against 1.03 eV for predicting no change, but among the metal oxides alone it was hardly better than predicting no change. Barriers for electrons failed the same check (1.6 eV off, no better than no change), and oxynitrides, the interface's own dipole and the other properties are unchecked.", "properties": {"barrier for holes": {"bar": "missed, with an error in a change of 0.63 eV, where 0.5 was allowed and predicting no change gives 1.03", "least_change_taken_as_resolved": "0.65 eV"}}, "failed": {"barrier for electrons": "an error in a change of 1.63 eV, against a bar of 0.50 and 1.60 for predicting no change"}}, "known_limit": "Against 12 measured cases on GaN and SiC, ten of this method's conduction edges were within about 0.8 eV, as often high as low. MgO's was about 3 eV too low, and that of an oxide of Al and Ti 1.5 eV too high. So a change in the barrier for electrons between insulators was no better than predicting none.", "caveats": ["By our own rule, a cell is partly crystallised if its cations' strongest Bragg peak is over half a perfect crystal's. Glassy ones have 0.15 to 0.4 of it, and some lie between.", "The hybrid's gaps of these glasses can miss those of real films by about 2 eV either way. Silica's is 9.9 eV against a measured 8.9 (Afanas'ev and Stesmans, 2000), and MgO's barriers on GaN are 2.3 eV for holes and 0.1 for electrons, against a measured 1.2 and 2.8 (Supardan and colleagues, 2019)."], "quench_ps": 13.8, "partly_crystallised": false, "strongest_bragg_peak_of_the_cations": 0.217, "barriers_ev": {"electrons": 0.415, "holes": 3.569}, "r2scan_gap_at_one_k_point_ev": 1.225, "largest_force_left_ev_angstrom": 0.112, "structure_from_learned_potential": {"lattice_angstrom": [[9.567, 5.524, 0.0], [-9.567, 5.524, 0.0], [0.0, 0.0, 50.323]], "sites_fractional": [["Ga", 0.0133, 0.5093, 0.5591], ["Ga", 0.1531, 0.8277, 0.5607], ["Ga", 0.0117, 0.0058, 0.56], ["Ga", 0.1621, 0.3237, 0.5583], ["Ga", 0.3351, 0.6726, 0.5597], ["Ga", 0.3318, 0.1757, 0.5566], ["Ga", 0.4942, 0.4955, 0.5594], ["Ga", 0.6677, 0.8347, 0.5571], ["Ga", 0.5015, 0.0002, 0.5576], ["Ga", 0.6621, 0.3337, 0.5558], ["Ga", 0.8312, 0.6662, 0.5562], ["Ga", 0.8324, 0.1742, 0.5571], ["N", 0.1725, 0.6743, 0.5447], ["N", 0.3284, 0.9994, 0.548], ["N", 0.1629, 0.1647, 0.5424], ["N", 0.3278, 0.4993, 0.5472], ["N", 0.5022, 0.834, 0.5442], ["N", 0.4996, 0.3375, 0.5433], ["N", 0.6639, 0.6644, 0.5443], ["N", 0.8388, 0.006, 0.5474], ["N", 0.6647, 0.1671, 0.544], ["N", 0.8376, 0.5005, 0.5461], ["N", 0.9949, 0.8338, 0.5448], ["N", 0.999, 0.3362, 0.544], ["Ga", 0.1678, 0.6677, 0.5066], ["Ga", 0.3318, 0.9992, 0.5074], ["Ga", 0.1654, 0.1664, 0.5053], ["Ga", 0.3323, 0.5, 0.5075], ["Ga", 0.4998, 0.8326, 0.5061], ["Ga", 0.4996, 0.3345, 0.5055], ["Ga", 0.6658, 0.6658, 0.5062], ["Ga", 0.8353, 0.0012, 0.5072], ["Ga", 0.6666, 0.1663, 0.5057], ["Ga", 0.8351, 0.5001, 0.5066], ["Ga", 0.0001, 0.8342, 0.5064], ["Ga", 0.0002, 0.334, 0.5062], ["N", 0.0, 0.5, 0.4932], ["N", 0.1667, 0.8333, 0.4932], ["N", 0.0, 0.0, 0.4932], ["N", 0.1667, 0.3333, 0.4932], ["N", 0.3333, 0.6667, 0.4932], ["N", 0.3333, 0.1667, 0.4932], ["N", 0.5, 0.5, 0.4932], ["N", 0.6667, 0.8333, 0.4932], ["N", 0.5, 0.0, 0.4932], ["N", 0.6667, 0.3333, 0.4932], ["N", 0.8333, 0.6667, 0.4932], ["N", 0.8333, 0.1667, 0.4932], ["Ga", 0.0, 0.5, 0.4543], ["Ga", 0.1667, 0.8333, 0.4543], ["Ga", 0.0, 0.0, 0.4543], ["Ga", 0.1667, 0.3333, 0.4543], ["Ga", 0.3333, 0.6667, 0.4543], ["Ga", 0.3333, 0.1667, 0.4543], ["Ga", 0.5, 0.5, 0.4543], ["Ga", 0.6667, 0.8333, 0.4543], ["Ga", 0.5, 0.0, 0.4543], ["Ga", 0.6667, 0.3333, 0.4543], ["Ga", 0.8333, 0.6667, 0.4543], ["Ga", 0.8333, 0.1667, 0.4543], ["N", 0.1667, 0.6667, 0.4416], ["N", 0.3333, 1.0, 0.4416], ["N", 0.1667, 0.1667, 0.4416], ["N", 0.3333, 0.5, 0.4416], ["N", 0.5, 0.8333, 0.4416], ["N", 0.5, 0.3333, 0.4416], ["N", 0.6667, 0.6667, 0.4416], ["N", 0.8333, 1.0, 0.4416], ["N", 0.6667, 0.1667, 0.4416], ["N", 0.8333, 0.5, 0.4416], ["N", 0.0, 0.8333, 0.4416], ["N", 1.0, 0.3333, 0.4416], ["Ga", 0.1667, 0.6667, 0.4027], ["Ga", 0.3333, 1.0, 0.4027], ["Ga", 0.1667, 0.1667, 0.4027], ["Ga", 0.3333, 0.5, 0.4027], ["Ga", 0.5, 0.8333, 0.4027], ["Ga", 0.5, 0.3333, 0.4027], ["Ga", 0.6667, 0.6667, 0.4027], ["Ga", 0.8333, 1.0, 0.4027], ["Ga", 0.6667, 0.1667, 0.4027], ["Ga", 0.8333, 0.5, 0.4027], ["Ga", 0.0, 0.8333, 0.4027], ["Ga", 1.0, 0.3333, 0.4027], ["N", 0.0, 0.5, 0.39], ["N", 0.1667, 0.8333, 0.39], ["N", 0.0, 0.0, 0.39], ["N", 0.1667, 0.3333, 0.39], ["N", 0.3333, 0.6667, 0.39], ["N", 0.3333, 0.1667, 0.39], ["N", 0.5, 0.5, 0.39], ["N", 0.6667, 0.8333, 0.39], ["N", 0.5, 0.0, 0.39], ["N", 0.6667, 0.3333, 0.39], ["N", 0.8333, 0.6667, 0.39], ["N", 0.8333, 0.1667, 0.39], ["Ga", 0.0, 0.5, 0.3511], ["Ga", 0.1667, 0.8333, 0.3511], ["Ga", 0.0, 0.0, 0.3511], ["Ga", 0.1667, 0.3333, 0.3511], ["Ga", 0.3333, 0.6667, 0.3511], ["Ga", 0.3333, 0.1667, 0.3511], ["Ga", 0.5, 0.5, 0.3511], ["Ga", 0.6667, 0.8333, 0.3511], ["Ga", 0.5, 0.0, 0.3511], ["Ga", 0.6667, 0.3333, 0.3511], ["Ga", 0.8333, 0.6667, 0.3511], ["Ga", 0.8333, 0.1667, 0.3511], ["N", 0.1667, 0.6667, 0.3384], ["N", 0.3333, 1.0, 0.3384], ["N", 0.1667, 0.1667, 0.3384], ["N", 0.3333, 0.5, 0.3384], ["N", 0.5, 0.8333, 0.3384], ["N", 0.5, 0.3333, 0.3384], ["N", 0.6667, 0.6667, 0.3384], ["N", 0.8333, 1.0, 0.3384], ["N", 0.6667, 0.1667, 0.3384], ["N", 0.8333, 0.5, 0.3384], ["N", 0.0, 0.8333, 0.3384], ["N", 1.0, 0.3333, 0.3384], ["H", 0.3333, 1.0, 0.3181], ["H", 0.1667, 0.1667, 0.3181], ["H", 0.3333, 0.5, 0.3181], ["H", 0.5, 0.8333, 0.3181], ["H", 0.6667, 0.6667, 0.3181], ["H", 0.6667, 0.1667, 0.3181], ["H", 0.8333, 0.5, 0.3181], ["H", 0.0, 0.8333, 0.3181], ["H", 1.0, 0.3333, 0.3181], ["Ga", 0.0052, 0.5052, 0.0014], ["Ga", 0.17, 0.8434, 0.9967], ["Ga", 0.0048, 0.0078, 0.9998], ["Ga", 0.1675, 0.3396, 0.0009], ["Ga", 0.3551, 0.6755, 0.9977], ["Ga", 0.3418, 0.1761, 0.9988], ["Ga", 0.5013, 0.52, 0.0001], ["Ga", 0.6805, 0.8431, 0.0026], ["Ga", 0.4978, 0.9946, 0.0001], ["Ga", 0.6719, 0.3392, 0.0006], ["Ga", 0.8399, 0.671, 0.0017], ["Ga", 0.8354, 0.17, 0.0012], ["N", 0.1788, 0.6763, 0.0089], ["N", 0.3365, 0.0081, 0.0119], ["N", 0.1768, 0.1762, 0.0124], ["N", 0.3325, 0.5037, 0.0139], ["N", 0.5099, 0.8373, 0.0143], ["N", 0.5035, 0.346, 0.0104], ["N", 0.6732, 0.6703, 0.0137], ["N", 0.8441, 0.0106, 0.0145], ["N", 0.663, 0.1661, 0.012], ["N", 0.839, 0.5025, 0.0145], ["N", 0.0054, 0.8406, 0.0127], ["N", 0.0007, 0.3382, 0.0142], ["Ga", 0.1694, 0.6689, 0.0501], ["Ga", 0.3333, 0.001, 0.0509], ["Ga", 0.1682, 0.168, 0.0512], ["Ga", 0.333, 0.5006, 0.0519], ["Ga", 0.5007, 0.8332, 0.0521], ["Ga", 0.4999, 0.335, 0.0508], ["Ga", 0.6674, 0.6666, 0.052], ["Ga", 0.8353, 0.0015, 0.0523], ["Ga", 0.6659, 0.166, 0.0512], ["Ga", 0.8341, 0.5001, 0.0523], ["Ga", 0.0013, 0.8349, 0.0512], ["Ga", 0.0001, 0.3338, 0.0521], ["N", 0.0, 0.5, 0.0643], ["N", 0.1667, 0.8333, 0.0643], ["N", 0.0, 0.0, 0.0643], ["N", 0.1667, 0.3333, 0.0643], ["N", 0.3333, 0.6667, 0.0643], ["N", 0.3333, 0.1667, 0.0643], ["N", 0.5, 0.5, 0.0643], ["N", 0.6667, 0.8333, 0.0643], ["N", 0.5, 0.0, 0.0643], ["N", 0.6667, 0.3333, 0.0643], ["N", 0.8333, 0.6667, 0.0643], ["N", 0.8333, 0.1667, 0.0643], ["Ga", 0.0, 0.5, 0.1032], ["Ga", 0.1667, 0.8333, 0.1032], ["Ga", 0.0, 0.0, 0.1032], ["Ga", 0.1667, 0.3333, 0.1032], ["Ga", 0.3333, 0.6667, 0.1032], ["Ga", 0.3333, 0.1667, 0.1032], ["Ga", 0.5, 0.5, 0.1032], ["Ga", 0.6667, 0.8333, 0.1032], ["Ga", 0.5, 0.0, 0.1032], ["Ga", 0.6667, 0.3333, 0.1032], ["Ga", 0.8333, 0.6667, 0.1032], ["Ga", 0.8333, 0.1667, 0.1032], ["N", 0.1667, 0.6667, 0.1159], ["N", 0.3333, 1.0, 0.1159], ["N", 0.1667, 0.1667, 0.1159], ["N", 0.3333, 0.5, 0.1159], ["N", 0.5, 0.8333, 0.1159], ["N", 0.5, 0.3333, 0.1159], ["N", 0.6667, 0.6667, 0.1159], ["N", 0.8333, 1.0, 0.1159], ["N", 0.6667, 0.1667, 0.1159], ["N", 0.8333, 0.5, 0.1159], ["N", 0.0, 0.8333, 0.1159], ["N", 1.0, 0.3333, 0.1159], ["Ga", 0.1667, 0.6667, 0.1548], ["Ga", 0.3333, 1.0, 0.1548], ["Ga", 0.1667, 0.1667, 0.1548], ["Ga", 0.3333, 0.5, 0.1548], ["Ga", 0.5, 0.8333, 0.1548], ["Ga", 0.5, 0.3333, 0.1548], ["Ga", 0.6667, 0.6667, 0.1548], ["Ga", 0.8333, 1.0, 0.1548], ["Ga", 0.6667, 0.1667, 0.1548], ["Ga", 0.8333, 0.5, 0.1548], ["Ga", 0.0, 0.8333, 0.1548], ["Ga", 1.0, 0.3333, 0.1548], ["N", 0.0, 0.5, 0.1676], ["N", 0.1667, 0.8333, 0.1676], ["N", 0.0, 0.0, 0.1676], ["N", 0.1667, 0.3333, 0.1676], ["N", 0.3333, 0.6667, 0.1676], ["N", 0.3333, 0.1667, 0.1676], ["N", 0.5, 0.5, 0.1676], ["N", 0.6667, 0.8333, 0.1676], ["N", 0.5, 0.0, 0.1676], ["N", 0.6667, 0.3333, 0.1676], ["N", 0.8333, 0.6667, 0.1676], ["N", 0.8333, 0.1667, 0.1676], ["Ga", 0.0, 0.5, 0.2064], ["Ga", 0.1667, 0.8333, 0.2064], ["Ga", 0.0, 0.0, 0.2064], ["Ga", 0.1667, 0.3333, 0.2064], ["Ga", 0.3333, 0.6667, 0.2064], ["Ga", 0.3333, 0.1667, 0.2064], ["Ga", 0.5, 0.5, 0.2064], ["Ga", 0.6667, 0.8333, 0.2064], ["Ga", 0.5, 0.0, 0.2064], ["Ga", 0.6667, 0.3333, 0.2064], ["Ga", 0.8333, 0.6667, 0.2064], ["Ga", 0.8333, 0.1667, 0.2064], ["N", 0.1667, 0.6667, 0.2192], ["N", 0.3333, 1.0, 0.2192], ["N", 0.1667, 0.1667, 0.2192], ["N", 0.3333, 0.5, 0.2192], ["N", 0.5, 0.8333, 0.2192], ["N", 0.5, 0.3333, 0.2192], ["N", 0.6667, 0.6667, 0.2192], ["N", 0.8333, 1.0, 0.2192], ["N", 0.6667, 0.1667, 0.2192], ["N", 0.8333, 0.5, 0.2192], ["N", 0.0, 0.8333, 0.2192], ["N", 1.0, 0.3333, 0.2192], ["H", 0.3333, 1.0, 0.2394], ["H", 0.1667, 0.1667, 0.2394], ["H", 0.3333, 0.5, 0.2394], ["H", 0.5, 0.8333, 0.2394], ["H", 0.6667, 0.6667, 0.2394], ["H", 0.6667, 0.1667, 0.2394], ["H", 0.8333, 0.5, 0.2394], ["H", 0.0, 0.8333, 0.2394], ["H", 1.0, 0.3333, 0.2394], ["O", 0.3513, 0.7218, 0.5948], ["O", 0.2454, 0.7567, 0.8653], ["O", 0.6829, 0.8155, 0.593], ["Ge", 0.7501, 0.57, 0.7134], ["O", 0.0508, 0.7945, 0.7531], ["O", 0.4181, 0.0612, 0.6787], ["O", 0.9768, 0.7527, 0.6419], ["O", 0.3828, 0.8749, 0.7203], ["Ge", 0.9943, 0.326, 0.9525], ["O", 0.7915, 0.5572, 0.7471], ["O", 0.4482, 0.1615, 0.8931], ["O", 0.1541, 0.7976, 0.6862], ["Ge", 0.9354, 0.1361, 0.7457], ["O", 0.8507, 0.1833, 0.9653], ["Si", 0.5827, 0.697, 0.769], ["O", 0.4258, 0.3301, 0.7972], ["O", 0.5109, 0.7766, 0.7549], ["O", 0.3439, 0.8938, 0.9169], ["O", 0.6965, 0.8779, 0.6773], ["O", 0.8214, 0.5162, 0.9222], ["O", 0.9965, 0.4294, 0.8702], ["O", 0.9466, 0.7685, 0.7976], ["O", 0.5326, 0.8468, 0.6356], ["O", 0.2368, 0.0383, 0.7756], ["O", 0.6584, 0.4922, 0.824], ["Ge", 0.8359, 0.283, 0.7901], ["O", 0.064, 0.4802, 0.5929], ["Ge", 0.6918, 0.8637, 0.6421], ["O", 0.5551, 0.111, 0.9368], ["O", 0.9606, 0.1363, 0.681], ["O", 0.2286, 0.0304, 0.8626], ["Ge", 0.564, 0.3174, 0.813], ["O", 0.6899, 0.3682, 0.9648], ["O", 0.4693, 0.6312, 0.9709], ["O", 0.0544, 0.7049, 0.5894], ["O", 0.5398, 0.9968, 0.5928], ["O", 0.6949, 0.6988, 0.7148], ["Ge", 0.0393, 0.4103, 0.8376], ["Ge", 0.5185, 0.5644, 0.7151], ["O", 0.3571, 0.3045, 0.8669], ["Ge", 0.3724, 0.7241, 0.7316], ["O", 0.8442, 0.0101, 0.6309], ["O", 0.1035, 0.5727, 0.8225], ["Ge", 0.3624, 0.3796, 0.7705], ["O", 0.5499, 0.8529, 0.9283], ["O", 0.2613, 0.4654, 0.8901], ["O", 0.7991, 0.6558, 0.595], ["Si", 0.4717, 0.9379, 0.9375], ["O", 0.7446, 0.7635, 0.8375], ["Ge", 0.1655, 0.0259, 0.9483], ["O", 0.1617, 0.0744, 0.9151], ["O", 0.4845, 0.1978, 0.8394], ["Ge", 0.2185, 0.1425, 0.6108], ["O", 0.3157, 0.2663, 0.5865], ["Ge", 0.1246, 0.8655, 0.7856], ["O", 0.6245, 0.1849, 0.6405], ["O", 0.7496, 0.7714, 0.7667], ["Si", 0.3824, 0.1742, 0.8651], ["Ge", 0.6845, 0.5433, 0.9116], ["O", 0.3639, 0.1626, 0.6291], ["O", 0.2373, 0.0279, 0.7214], ["Ge", 0.1335, 0.7269, 0.838], ["O", 0.6806, 0.6997, 0.6368], ["Ge", 0.3097, 0.4267, 0.8598], ["O", 0.9942, 0.3136, 0.9183], ["Ge", 0.8752, 0.7165, 0.765], ["O", 0.1627, 0.8789, 0.9612], ["Ge", 0.7174, 0.2968, 0.6141], ["O", 0.048, 0.0573, 0.965], ["O", 0.0752, 0.8041, 0.9018], ["Ge", 0.5959, 0.6111, 0.8278], ["Ge", 0.9849, 0.1522, 0.6466], ["O", 0.6154, 0.3137, 0.5909], ["Ge", 0.8492, 0.7433, 0.8612], ["O", 0.8608, 0.6467, 0.9669], ["O", 0.8143, 0.0069, 0.7251], ["O", 0.1024, 0.9942, 0.5915], ["O", 0.2176, 0.8478, 0.812], ["O", 0.0415, 0.3106, 0.7348], ["Ge", 0.2074, 0.7629, 0.8992], ["O", 0.8746, 0.595, 0.6906], ["O", 0.4294, 0.8953, 0.9686], ["Si", 0.9982, 0.3266, 0.6043], ["O", 0.6597, 0.6735, 0.9251], ["Ge", 0.9889, 0.762, 0.676], ["O", 0.3175, 0.2614, 0.745], ["O", 0.6723, 0.278, 0.7932], ["O", 0.9648, 0.4749, 0.963], ["O", 0.5009, 0.5371, 0.7531], ["O", 0.9328, 0.9084, 0.8769], ["Si", 0.2063, 0.0929, 0.7471], ["Ge", 0.4806, 0.2128, 0.927], ["Si", 0.443, 0.862, 0.6113], ["O", 0.9791, 0.7104, 0.8502], ["O", 0.0622, 0.2396, 0.5901], ["O", 0.5339, 0.3902, 0.9228], ["O", 0.1484, 0.6046, 0.9155], ["Ge", 0.1015, 0.9607, 0.888], ["O", 0.7334, 0.8617, 0.9681], ["Ge", 0.8546, 0.9673, 0.6936], ["O", 0.9548, 0.8828, 0.6921], ["Si", 0.6598, 0.6691, 0.6048], ["O", 0.8445, 0.467, 0.6263], ["O", 0.8869, 0.28, 0.823], ["Si", 0.8323, 0.5022, 0.954], ["Ge", 0.1152, 0.4463, 0.7581], ["O", 0.0506, 0.072, 0.7519], ["O", 0.2091, 0.6173, 0.7464], ["O", 0.3926, 0.6089, 0.7088], ["O", 0.1676, 0.3603, 0.838], ["Ge", 0.9314, 0.6407, 0.6142], ["O", 0.4613, 0.5754, 0.8499], ["O", 0.3488, 0.1666, 0.9556], ["Ge", 0.1011, 0.4518, 0.8977], ["O", 0.531, 0.648, 0.7989], ["O", 0.1583, 0.386, 0.9662], ["Ge", 0.6005, 0.7518, 0.9472], ["O", 0.7244, 0.5932, 0.8785], ["O", 0.3482, 0.9082, 0.6296], ["Ge", 0.4384, 0.0759, 0.6435], ["O", 0.5223, 0.5354, 0.5949], ["O", 0.568, 0.4398, 0.7067], ["O", 0.8267, 0.2402, 0.5958], ["O", 0.9977, 0.3098, 0.6365], ["O", 0.8349, 0.1425, 0.773], ["O", 0.9727, 0.437, 0.7756], ["O", 0.2313, 0.4175, 0.7787], ["Ge", 0.2963, 0.9421, 0.7004], ["O", 0.1399, 0.1568, 0.6401]]}, "structure_after_r2scan": {"lattice_angstrom": [[9.567, 5.524, 0.0], [-9.567, 5.524, 0.0], [0.0, 0.0, 50.323]], "sites_fractional": [["Ga", 0.0104, 0.5066, 0.5592], ["Ga", 0.1504, 0.8243, 0.5599], ["Ga", 0.0097, 0.0024, 0.5594], ["Ga", 0.159, 0.321, 0.5581], ["Ga", 0.3336, 0.6698, 0.5587], ["Ga", 0.3304, 0.1737, 0.5565], ["Ga", 0.4924, 0.4938, 0.5583], ["Ga", 0.6664, 0.8327, 0.557], ["Ga", 0.4986, 0.9976, 0.5573], ["Ga", 0.66, 0.3305, 0.5556], ["Ga", 0.8291, 0.6632, 0.5557], ["Ga", 0.8307, 0.1712, 0.5566], ["N", 0.1699, 0.6708, 0.5446], ["N", 0.3261, 0.9973, 0.5478], ["N", 0.1613, 0.163, 0.5424], ["N", 0.3254, 0.4964, 0.5468], ["N", 0.5013, 0.8324, 0.5441], ["N", 0.4981, 0.3353, 0.5432], ["N", 0.6626, 0.6632, 0.5441], ["N", 0.8372, 0.0035, 0.5474], ["N", 0.6629, 0.1642, 0.544], ["N", 0.8351, 0.4974, 0.5461], ["N", 0.9928, 0.831, 0.5445], ["N", 0.9973, 0.3344, 0.5441], ["Ga", 0.1672, 0.6672, 0.5064], ["Ga", 0.3314, 0.999, 0.5073], ["Ga", 0.1654, 0.1664, 0.5052], ["Ga", 0.3317, 0.4994, 0.5071], ["Ga", 0.4999, 0.8326, 0.506], ["Ga", 0.4995, 0.3342, 0.5053], ["Ga", 0.6657, 0.6658, 0.5059], ["Ga", 0.835, 0.0008, 0.507], ["Ga", 0.6663, 0.166, 0.5056], ["Ga", 0.8347, 0.4996, 0.5065], ["Ga", 0.9998, 0.8339, 0.5061], ["Ga", 0.0001, 0.334, 0.5061], ["N", 0.0, 0.5, 0.4932], ["N", 0.1667, 0.8333, 0.4932], ["N", 0.0, 0.0, 0.4932], ["N", 0.1667, 0.3333, 0.4932], ["N", 0.3333, 0.6667, 0.4932], ["N", 0.3333, 0.1667, 0.4932], ["N", 0.5, 0.5, 0.4932], ["N", 0.6667, 0.8333, 0.4932], ["N", 0.5, 0.0, 0.4932], ["N", 0.6667, 0.3333, 0.4932], ["N", 0.8333, 0.6667, 0.4932], ["N", 0.8333, 0.1667, 0.4932], ["Ga", 0.0, 0.5, 0.4543], ["Ga", 0.1667, 0.8333, 0.4543], ["Ga", 0.0, 0.0, 0.4543], ["Ga", 0.1667, 0.3333, 0.4543], ["Ga", 0.3333, 0.6667, 0.4543], ["Ga", 0.3333, 0.1667, 0.4543], ["Ga", 0.5, 0.5, 0.4543], ["Ga", 0.6667, 0.8333, 0.4543], ["Ga", 0.5, 0.0, 0.4543], ["Ga", 0.6667, 0.3333, 0.4543], ["Ga", 0.8333, 0.6667, 0.4543], ["Ga", 0.8333, 0.1667, 0.4543], ["N", 0.1667, 0.6667, 0.4416], ["N", 0.3333, 1.0, 0.4416], ["N", 0.1667, 0.1667, 0.4416], ["N", 0.3333, 0.5, 0.4416], ["N", 0.5, 0.8333, 0.4416], ["N", 0.5, 0.3333, 0.4416], ["N", 0.6667, 0.6667, 0.4416], ["N", 0.8333, 1.0, 0.4416], ["N", 0.6667, 0.1667, 0.4416], ["N", 0.8333, 0.5, 0.4416], ["N", 0.0, 0.8333, 0.4416], ["N", 1.0, 0.3333, 0.4416], ["Ga", 0.1667, 0.6667, 0.4027], ["Ga", 0.3333, 1.0, 0.4027], ["Ga", 0.1667, 0.1667, 0.4027], ["Ga", 0.3333, 0.5, 0.4027], ["Ga", 0.5, 0.8333, 0.4027], ["Ga", 0.5, 0.3333, 0.4027], ["Ga", 0.6667, 0.6667, 0.4027], ["Ga", 0.8333, 1.0, 0.4027], ["Ga", 0.6667, 0.1667, 0.4027], ["Ga", 0.8333, 0.5, 0.4027], ["Ga", 0.0, 0.8333, 0.4027], ["Ga", 1.0, 0.3333, 0.4027], ["N", 0.0, 0.5, 0.39], ["N", 0.1667, 0.8333, 0.39], ["N", 0.0, 0.0, 0.39], ["N", 0.1667, 0.3333, 0.39], ["N", 0.3333, 0.6667, 0.39], ["N", 0.3333, 0.1667, 0.39], ["N", 0.5, 0.5, 0.39], ["N", 0.6667, 0.8333, 0.39], ["N", 0.5, 0.0, 0.39], ["N", 0.6667, 0.3333, 0.39], ["N", 0.8333, 0.6667, 0.39], ["N", 0.8333, 0.1667, 0.39], ["Ga", 0.0, 0.5, 0.3511], ["Ga", 0.1667, 0.8333, 0.3511], ["Ga", 0.0, 0.0, 0.3511], ["Ga", 0.1667, 0.3333, 0.3511], ["Ga", 0.3333, 0.6667, 0.3511], ["Ga", 0.3333, 0.1667, 0.3511], ["Ga", 0.5, 0.5, 0.3511], ["Ga", 0.6667, 0.8333, 0.3511], ["Ga", 0.5, 0.0, 0.3511], ["Ga", 0.6667, 0.3333, 0.3511], ["Ga", 0.8333, 0.6667, 0.3511], ["Ga", 0.8333, 0.1667, 0.3511], ["N", 0.1667, 0.6667, 0.3384], ["N", 0.3333, 1.0, 0.3384], ["N", 0.1667, 0.1667, 0.3384], ["N", 0.3333, 0.5, 0.3384], ["N", 0.5, 0.8333, 0.3384], ["N", 0.5, 0.3333, 0.3384], ["N", 0.6667, 0.6667, 0.3384], ["N", 0.8333, 1.0, 0.3384], ["N", 0.6667, 0.1667, 0.3384], ["N", 0.8333, 0.5, 0.3384], ["N", 0.0, 0.8333, 0.3384], ["N", 1.0, 0.3333, 0.3384], ["H", 0.3333, 1.0, 0.3181], ["H", 0.1667, 0.1667, 0.3181], ["H", 0.3333, 0.5, 0.3181], ["H", 0.5, 0.8333, 0.3181], ["H", 0.6667, 0.6667, 0.3181], ["H", 0.6667, 0.1667, 0.3181], ["H", 0.8333, 0.5, 0.3181], ["H", 0.0, 0.8333, 0.3181], ["H", 1.0, 0.3333, 0.3181], ["Ga", 0.0028, 0.5011, 0.0014], ["Ga", 0.1673, 0.8372, 0.9964], ["Ga", 0.0044, 0.004, 0.9992], ["Ga", 0.1658, 0.3368, 0.0008], ["Ga", 0.352, 0.6699, 0.9982], ["Ga", 0.3367, 0.1706, 0.0027], ["Ga", 0.4996, 0.5157, 0.9999], ["Ga", 0.6797, 0.8384, 0.0014], ["Ga", 0.497, 0.9906, 0.9994], ["Ga", 0.6694, 0.3351, 0.0003], ["Ga", 0.8381, 0.6675, 0.0012], ["Ga", 0.8324, 0.1656, 0.0016], ["N", 0.1768, 0.6719, 0.0089], ["N", 0.3346, 0.0019, 0.0117], ["N", 0.1721, 0.1728, 0.013], ["N", 0.3308, 0.4997, 0.014], ["N", 0.509, 0.8333, 0.0136], ["N", 0.5018, 0.3422, 0.0106], ["N", 0.6717, 0.6666, 0.0135], ["N", 0.8424, 0.0056, 0.0138], ["N", 0.6606, 0.1625, 0.012], ["N", 0.8371, 0.4992, 0.0143], ["N", 0.0042, 0.8369, 0.0124], ["N", 0.999, 0.3348, 0.0141], ["Ga", 0.1689, 0.6682, 0.0503], ["Ga", 0.3331, 0.9993, 0.0513], ["Ga", 0.1666, 0.1674, 0.0518], ["Ga", 0.3327, 0.5001, 0.0521], ["Ga", 0.501, 0.8329, 0.0519], ["Ga", 0.5006, 0.3355, 0.0513], ["Ga", 0.6675, 0.6665, 0.0519], ["Ga", 0.8349, 0.0006, 0.052], ["Ga", 0.6654, 0.1655, 0.0513], ["Ga", 0.834, 0.5001, 0.0522], ["Ga", 0.0007, 0.8341, 0.0511], ["Ga", 0.9998, 0.3336, 0.0522], ["N", 0.0, 0.5, 0.0643], ["N", 0.1667, 0.8333, 0.0643], ["N", 0.0, 0.0, 0.0643], ["N", 0.1667, 0.3333, 0.0643], ["N", 0.3333, 0.6667, 0.0643], ["N", 0.3333, 0.1667, 0.0643], ["N", 0.5, 0.5, 0.0643], ["N", 0.6667, 0.8333, 0.0643], ["N", 0.5, 0.0, 0.0643], ["N", 0.6667, 0.3333, 0.0643], ["N", 0.8333, 0.6667, 0.0643], ["N", 0.8333, 0.1667, 0.0643], ["Ga", 0.0, 0.5, 0.1032], ["Ga", 0.1667, 0.8333, 0.1032], ["Ga", 0.0, 0.0, 0.1032], ["Ga", 0.1667, 0.3333, 0.1032], ["Ga", 0.3333, 0.6667, 0.1032], ["Ga", 0.3333, 0.1667, 0.1032], ["Ga", 0.5, 0.5, 0.1032], ["Ga", 0.6667, 0.8333, 0.1032], ["Ga", 0.5, 0.0, 0.1032], ["Ga", 0.6667, 0.3333, 0.1032], ["Ga", 0.8333, 0.6667, 0.1032], ["Ga", 0.8333, 0.1667, 0.1032], ["N", 0.1667, 0.6667, 0.1159], ["N", 0.3333, 1.0, 0.1159], ["N", 0.1667, 0.1667, 0.1159], ["N", 0.3333, 0.5, 0.1159], ["N", 0.5, 0.8333, 0.1159], ["N", 0.5, 0.3333, 0.1159], ["N", 0.6667, 0.6667, 0.1159], ["N", 0.8333, 1.0, 0.1159], ["N", 0.6667, 0.1667, 0.1159], ["N", 0.8333, 0.5, 0.1159], ["N", 0.0, 0.8333, 0.1159], ["N", 1.0, 0.3333, 0.1159], ["Ga", 0.1667, 0.6667, 0.1548], ["Ga", 0.3333, 1.0, 0.1548], ["Ga", 0.1667, 0.1667, 0.1548], ["Ga", 0.3333, 0.5, 0.1548], ["Ga", 0.5, 0.8333, 0.1548], ["Ga", 0.5, 0.3333, 0.1548], ["Ga", 0.6667, 0.6667, 0.1548], ["Ga", 0.8333, 1.0, 0.1548], ["Ga", 0.6667, 0.1667, 0.1548], ["Ga", 0.8333, 0.5, 0.1548], ["Ga", 0.0, 0.8333, 0.1548], ["Ga", 1.0, 0.3333, 0.1548], ["N", 0.0, 0.5, 0.1676], ["N", 0.1667, 0.8333, 0.1676], ["N", 0.0, 0.0, 0.1676], ["N", 0.1667, 0.3333, 0.1676], ["N", 0.3333, 0.6667, 0.1676], ["N", 0.3333, 0.1667, 0.1676], ["N", 0.5, 0.5, 0.1676], ["N", 0.6667, 0.8333, 0.1676], ["N", 0.5, 0.0, 0.1676], ["N", 0.6667, 0.3333, 0.1676], ["N", 0.8333, 0.6667, 0.1676], ["N", 0.8333, 0.1667, 0.1676], ["Ga", 0.0, 0.5, 0.2064], ["Ga", 0.1667, 0.8333, 0.2064], ["Ga", 0.0, 0.0, 0.2064], ["Ga", 0.1667, 0.3333, 0.2064], ["Ga", 0.3333, 0.6667, 0.2064], ["Ga", 0.3333, 0.1667, 0.2064], ["Ga", 0.5, 0.5, 0.2064], ["Ga", 0.6667, 0.8333, 0.2064], ["Ga", 0.5, 0.0, 0.2064], ["Ga", 0.6667, 0.3333, 0.2064], ["Ga", 0.8333, 0.6667, 0.2064], ["Ga", 0.8333, 0.1667, 0.2064], ["N", 0.1667, 0.6667, 0.2192], ["N", 0.3333, 1.0, 0.2192], ["N", 0.1667, 0.1667, 0.2192], ["N", 0.3333, 0.5, 0.2192], ["N", 0.5, 0.8333, 0.2192], ["N", 0.5, 0.3333, 0.2192], ["N", 0.6667, 0.6667, 0.2192], ["N", 0.8333, 1.0, 0.2192], ["N", 0.6667, 0.1667, 0.2192], ["N", 0.8333, 0.5, 0.2192], ["N", 0.0, 0.8333, 0.2192], ["N", 1.0, 0.3333, 0.2192], ["H", 0.3333, 1.0, 0.2394], ["H", 0.1667, 0.1667, 0.2394], ["H", 0.3333, 0.5, 0.2394], ["H", 0.5, 0.8333, 0.2394], ["H", 0.6667, 0.6667, 0.2394], ["H", 0.6667, 0.1667, 0.2394], ["H", 0.8333, 0.5, 0.2394], ["H", 0.0, 0.8333, 0.2394], ["H", 1.0, 0.3333, 0.2394], ["O", 0.3455, 0.7124, 0.5941], ["O", 0.2402, 0.7347, 0.8628], ["O", 0.6762, 0.8076, 0.5932], ["Ge", 0.7181, 0.5375, 0.7098], ["O", 0.0264, 0.7577, 0.7508], ["O", 0.3983, 0.0337, 0.6783], ["O", 0.966, 0.7425, 0.6408], ["O", 0.3585, 0.837, 0.7183], ["Ge", 0.9878, 0.3153, 0.9529], ["O", 0.7643, 0.5239, 0.7431], ["O", 0.4266, 0.121, 0.8892], ["O", 0.1285, 0.7659, 0.6855], ["Ge", 0.9126, 0.1032, 0.7453], ["O", 0.8439, 0.1726, 0.9656], ["Si", 0.5581, 0.6588, 0.7671], ["O", 0.4027, 0.2888, 0.795], ["O", 0.483, 0.7364, 0.7537], ["O", 0.3391, 0.8706, 0.9158], ["O", 0.6831, 0.8658, 0.6756], ["O", 0.8206, 0.5045, 0.9219], ["O", 0.9925, 0.4048, 0.8695], ["O", 0.9175, 0.7264, 0.7949], ["O", 0.5247, 0.8409, 0.635], ["O", 0.2072, 0.9989, 0.7745], ["O", 0.6296, 0.4485, 0.8232], ["Ge", 0.8149, 0.2493, 0.79], ["O", 0.0504, 0.473, 0.5938], ["Ge", 0.6828, 0.8536, 0.6404], ["O", 0.5598, 0.0938, 0.9312], ["O", 0.9561, 0.1153, 0.6811], ["O", 0.2046, 0.9965, 0.8598], ["Ge", 0.539, 0.2761, 0.8114], ["O", 0.686, 0.3606, 0.9644], ["O", 0.4656, 0.6176, 0.9703], ["O", 0.0458, 0.698, 0.5886], ["O", 0.528, 0.9895, 0.5928], ["O", 0.6567, 0.6615, 0.7115], ["Ge", 0.0258, 0.3755, 0.8369], ["Ge", 0.4835, 0.5227, 0.7132], ["O", 0.3574, 0.275, 0.8598], ["Ge", 0.3437, 0.6863, 0.7307], ["O", 0.8401, 0.9991, 0.6305], ["O", 0.1013, 0.5383, 0.8215], ["Ge", 0.3372, 0.3435, 0.7695], ["O", 0.5441, 0.8307, 0.9272], ["O", 0.2388, 0.4021, 0.8896], ["O", 0.7917, 0.6467, 0.5944], ["Si", 0.4725, 0.9229, 0.9357], ["O", 0.727, 0.722, 0.8354], ["Ge", 0.162, 0.0079, 0.9467], ["O", 0.1317, 0.035, 0.9132], ["O", 0.4589, 0.1437, 0.8353], ["Ge", 0.2136, 0.1353, 0.6106], ["O", 0.3126, 0.26, 0.5868], ["Ge", 0.0963, 0.8247, 0.7837], ["O", 0.6136, 0.1721, 0.6409], ["O", 0.7243, 0.7349, 0.7632], ["Si", 0.3627, 0.133, 0.8613], ["Ge", 0.6784, 0.5198, 0.9105], ["O", 0.3567, 0.1511, 0.6294], ["O", 0.2166, 0.9947, 0.7206], ["Ge", 0.1207, 0.6904, 0.8363], ["O", 0.6713, 0.6887, 0.6363], ["Ge", 0.2917, 0.3852, 0.858], ["O", 0.9789, 0.2955, 0.9188], ["Ge", 0.8495, 0.6792, 0.7619], ["O", 0.1562, 0.8608, 0.9604], ["Ge", 0.7072, 0.2848, 0.6143], ["O", 0.0575, 0.0525, 0.9647], ["O", 0.0684, 0.7681, 0.899], ["Ge", 0.5733, 0.5722, 0.8269], ["Ge", 0.9789, 0.141, 0.6466], ["O", 0.6093, 0.3042, 0.5906], ["Ge", 0.8352, 0.7033, 0.8585], ["O", 0.855, 0.6387, 0.9662], ["O", 0.7914, 0.9824, 0.7238], ["O", 0.0967, 0.9887, 0.5913], ["O", 0.1928, 0.8069, 0.8093], ["O", 0.0224, 0.2778, 0.7349], ["Ge", 0.2086, 0.7386, 0.8972], ["O", 0.8435, 0.5654, 0.6869], ["O", 0.4349, 0.8967, 0.9672], ["Si", 0.99, 0.3193, 0.605], ["O", 0.6444, 0.6446, 0.9239], ["Ge", 0.9654, 0.7363, 0.6749], ["O", 0.2862, 0.2249, 0.744], ["O", 0.6521, 0.2442, 0.7915], ["O", 0.9622, 0.4673, 0.9628], ["O", 0.4737, 0.4981, 0.7515], ["O", 0.9183, 0.8677, 0.8739], ["Si", 0.1791, 0.0555, 0.7461], ["Ge", 0.4704, 0.1823, 0.9221], ["Si", 0.4328, 0.8521, 0.6107], ["O", 0.9577, 0.6612, 0.8465], ["O", 0.0583, 0.2379, 0.5902], ["O", 0.5303, 0.3591, 0.9169], ["O", 0.1641, 0.5822, 0.9129], ["Ge", 0.0849, 0.9231, 0.8864], ["O", 0.7308, 0.8468, 0.9668], ["Ge", 0.8385, 0.9465, 0.6925], ["O", 0.9277, 0.8502, 0.6928], ["Si", 0.653, 0.6596, 0.6043], ["O", 0.832, 0.4569, 0.6265], ["O", 0.8684, 0.251, 0.8228], ["Si", 0.8291, 0.494, 0.9539], ["Ge", 0.0922, 0.4135, 0.7582], ["O", 0.0221, 0.0316, 0.7503], ["O", 0.1819, 0.584, 0.7463], ["O", 0.3538, 0.5634, 0.7084], ["O", 0.1468, 0.3164, 0.8367], ["Ge", 0.9226, 0.6285, 0.6133], ["O", 0.4354, 0.542, 0.8478], ["O", 0.3452, 0.1424, 0.9485], ["Ge", 0.0947, 0.4207, 0.8971], ["O", 0.5128, 0.6085, 0.7972], ["O", 0.1531, 0.3732, 0.9656], ["Ge", 0.5966, 0.7323, 0.9465], ["O", 0.7117, 0.5598, 0.877], ["O", 0.3346, 0.8934, 0.629], ["Ge", 0.4277, 0.0602, 0.6432], ["O", 0.5159, 0.5273, 0.5941], ["O", 0.5364, 0.4021, 0.704], ["O", 0.8187, 0.2306, 0.5964], ["O", 0.9879, 0.2979, 0.6372], ["O", 0.8153, 0.1097, 0.773], ["O", 0.9486, 0.4039, 0.7752], ["O", 0.2104, 0.3862, 0.7784], ["Ge", 0.2743, 0.9095, 0.699], ["O", 0.1362, 0.1519, 0.6399]]}, "definitions": "The barrier for holes is the channel's valence edge less the insulator's, and that for electrons is the insulator's conduction edge less the channel's. By our own rule, the glass's valence edge passes over one filled level for every 20 anions, which in oxides usually puts it 0.2 to 0.7 eV under the highest, and with nitrogen can put it further. Its conduction edge passes over up to as many empty levels that are spread over fewer than ten atoms.", "run_times": ["r²SCAN and HSE06 on the channel's crystal (4 atoms): 11 s on 16 vCPUs (Intel Xeon).", "melt, quench and vibrations of the glass with PET-MAD, 6 runs (120 atoms): 2,340 to 3,196 s each on 4 vCPUs (AMD EPYC).", "r²SCAN relaxation of the glass in the DFT code, 6 runs (120 atoms): 107 to 389 s each on 16 vCPUs (AMD EPYC, Intel Xeon).", "levels of the glass in the DFT code, once with HSE06 and twice with dielectric-dependent PBE0, 6 runs (120 atoms): 426 to 855 s each on 16 vCPUs (AMD EPYC, Intel Xeon).", "melt and quench of the insulator on the channel with PET-MAD, 10 runs (297 atoms): 1,102 to 2,751 s each on 16 vCPUs (AMD EPYC).", "r²SCAN relaxation of the stack in the DFT code, 10 runs (387 atoms): 268 to 694 s each on 16 vCPUs (AMD EPYC, Intel Xeon)."]}